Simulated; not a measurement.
{"formula": "Nb5Ge3", "space_group": "P6_3/mcm", "property": "relaxed structure and formation energy", "method": {"name": "r²SCAN", "program": "dft", "known_error": "On alloys and other crystals with few anions or none in our tests, it missed measured formation enthalpies by 0.05 eV per atom and volumes by 1.5% on average. Its competing phases and elements may have used any of our builds. Put on one zero, their energies agreed within 0.13 meV per atom in nine of ten, but about one magnetic run in fifty ended in another state."}, "notes": ["A learned potential took the relaxation's first steps, and DFT finished it. No distortion of lower symmetry was looked for, except any that an order of spins or orbitals brings, so the crystal may be unstable against one.", "The hull is built from a list of measured and predicted phases of these elements, in the same method. Most of those were relaxed by a learned potential and then loosely by DFT, which in a few left the potential's cell as it was.", "In our tests the cohesive energies of 22 transition metals missed by 0.4 eV per atom on average, and a compound carries its elements' errors in proportion.", "The states at the Fermi level are averaged over about 0.1 eV.", "A label such as Nb1 counts that element's sites, in the structure's order.", "The formation energy is relative to bcc Nb and diamond Ge.", "A real form can lie above another if it is made at high pressure or temperature. DFT can also misrank two forms, as r²SCAN puts rutile above anatase, and hcp Co above bcc."], "values": {"formation_energy_eV_per_atom": -0.477, "energy_above_hull_meV_per_atom": 78, "cohesive_energy_eV_per_atom": 5.95, "band_gap_eV": 0.0, "states_at_fermi_level_per_eV_per_atom": 0.54, "unenhanced_sommerfeld_coefficient_mJ_per_K2_per_mol_of_atoms": 1.27, "density_g_per_cm3": 8.37, "volume_Å3_per_atom": 16.92, "magnetic_order": "none", "dimensions_of_bonding": 3, "is_polar": false, "nearest_neighbours_Å": {"Nb–Ge": 2.63, "Nb–Nb": 2.65}, "neighbours": {"Nb1": "8 Nb (2 at 2.65 and 6 at 3.22 Å) and 6 Ge at 2.71 Å", "Nb2": "5 Ge (2 at 2.63, 1 at 2.75 and 2 at 2.87 Å) and 10 Nb (4 at 3.22, 4 at 3.27 and 2 at 3.32 Å)", "Ge": "9 Nb at 2.63 to 2.87 Å and 2 Ge at 3.14 Å"}, "lowest_mixture_of_other_formulas": [{"formula": "Nb10Ge7", "space_group": "P-3m1", "share_of_atoms": 0.531, "formation_energy_eV_per_atom": -0.522, "structure_is_from": "the Materials Project"}, {"formula": "Nb2Ge", "space_group": "Pnma", "share_of_atoms": 0.469, "formation_energy_eV_per_atom": -0.511, "structure_is_from": "Alexandria"}], "energy_above_that_mixture_meV_per_atom": 39}, "measured": ["Measured on Nb5Ge3 (I4/mcm): band gap 0 eV (a metal, no gap).", "Measured on Nb5Ge3 (W5Si3 type, I4/mcm): density 8.55 g/cm³ (X-ray density)."], "structure": {"cell": {"a": 7.673, "c": 5.309}, "sites": [["Nb", "4d", "1/3", "2/3", 0], ["Nb", "6g", 0.2498, 0, 0.25], ["Ge", "6g", 0.6088, 0, 0.25]], "relaxed_in": "r²SCAN", "before_relaxation": {"source": "a calculated one from the Materials Project", "space_group": "P6_3/mcm", "cell": {"a": 7.708, "c": 5.364}, "sites": [["Nb", "4d", "1/3", "2/3", 0], ["Nb", "6g", 0.2489, 0, 0.25], ["Ge", "6g", 0.6084, 0, 0.25]]}}, "notes_on_the_results": {"notes": ["The crystal lies 78 meV per atom above another structure of this formula, one from Alexandria in space group I4/mcm. That structure has a formation energy of −0.555 eV per atom and 16.8 Å³ per atom, and is listed with 16 atoms in its primitive cell. On its own mesh of k-points, that structure's gap is zero in r²SCAN.", "The relaxed crystal is itself among the listed phases, one from the Materials Project, and the Materials Project or the COD lists a sample in its space group.", "No lower state came from starting with parallel or opposed spins."]}, "run_times": {"relaxation_and_ground_state": ["The learned potential PET-MAD, first guess at the structure, which DFT may not use (16 atoms): 18 s on 4 vCPUs (AMD EPYC).", "r²SCAN single point, 9 runs (16 atoms): from 8 s (175 k-points, light settings) to 32 s (175 k-points, spin-polarised, light settings) on 4 vCPUs (Intel Xeon), summing to 3.3 min.", "r²SCAN single point, 4 runs (spin-polarised, light settings): from 18 s (16 atoms, 175 k-points) to 62 s (32 atoms, 126 k-points) on 16 vCPUs (Intel Xeon), summing to 2.4 min.", "r²SCAN relaxation, 2 runs (16 atoms): 7 s (490 k-points, 4 steps) and 13 s (175 k-points, 5 steps) on 16 vCPUs.", "r²SCAN single point with band energies (16 atoms, 200 k-points, bands at 104 k-points): 10 s on 16 vCPUs (AMD EPYC).", "Together these used 60 vCPU-minutes."]}}